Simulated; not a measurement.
{"formula": "La2Te2S", "space_group": "Ibam", "property": "spin–orbit splittings at the band edges", "method": {"name": "r²SCAN with spin–orbit coupling", "program": "dft", "known_error": "In our tests on 11 semiconductors with no atom heavier than tellurium, r²SCAN's split-off energies were typically 5% under the measured ones (in Carrier and Wei, arXiv:cond-mat/0403409), while its gaps are usually too narrow, and its spin splittings have had only one test against measurement (Sakano et al., arXiv:1205.3005)."}, "notes": ["The bands, and so the gap, were made self-consistent with spin–orbit coupling, with no atom moved.", "The crystal has an inversion, which with time reversal keeps every level twofold, so no band's spins are split.", "Coordinates of k are in the reciprocal axes of the conventional cell.", "The remaining notes are on the crystal's structure and ground state.", "Without spin–orbit coupling, a narrow gap in r²SCAN+rVV10 of a compound of Sb, Te, Hg or Tl can be too wide as well as too narrow.", "With spin–orbit coupling a gap in r²SCAN+rVV10 is usually too narrow, so it needn't be nearer the real one than the gap without."], "caution": "Some of these results are doubtful; see the notes after them.", "values": {"r²SCAN_gap_without_the_coupling_eV": 0.55, "r²SCAN_gap_with_the_coupling_eV": 0.44, "valence_top_at": "Γ", "conduction_bottom_at": "zone-boundary point k = (0, 1, 0)", "valence_spin_splitting_meV": 0, "valence_spin_splitting_coefficient_α_eV_Å": 0, "conduction_spin_splitting_meV": 0, "conduction_spin_splitting_coefficient_α_eV_Å": 0}, "structure": {"cell": {"a": 8.091, "b": 12.441, "c": 6.613}, "sites": [["La", "8j", 0.233, 0.1064, 0], ["Te", "8j", 0.1383, 0.3564, 0], ["S", "4a", 0, 0, 0.25]], "relaxed_in": "r²SCAN+rVV10", "starting_structure": "a calculated one from the Alexandria database"}, "ground_state": {"method": "r²SCAN+rVV10", "program": "dft", "energy_above_hull_meV_per_atom": 70, "magnetic_order": "none"}, "notes_on_the_results": {"notes": ["Without the coupling, the valence edge at Γ has three levels within 805 meV. With it, the second pair of levels there lies 420 meV lower than the first, and the third 1.08 eV lower. The closest fit to one threefold level has a split-off energy of 643 meV. That doesn't count as a value, since levels so far apart may be unrelated, and fit by chance.", "Without the coupling, the conduction edge isn't a threefold level that lies clear of the other bands, so it gets no split-off energy.", "The remaining notes are on the crystal's structure and ground state.", "Another structure of this formula, one from Alexandria in space group Cmc2_1, lies 30 meV per atom below the crystal."]}, "run_times": {"this_property": ["r²SCAN single point, 2 runs (10 atoms): 11 s (32 k-points) and 20 s (135 k-points) on 4 vCPUs (AMD EPYC).", "r²SCAN single point with band energies (10 atoms, 72 k-points, bands at 73 k-points): 21 s on 16 vCPUs (AMD EPYC).", "r²SCAN single point with band energies (10 atoms, 72 k-points, bands at 8 k-points): 15 s on 4 vCPUs (AMD EPYC).", "r²SCAN+SOC single point with band energies (10 atoms, 48 k-points, with a search for the band edges over many further k-points): 15 s on 16 vCPUs (AMD EPYC).", "Together these used 13 vCPU-minutes."]}}